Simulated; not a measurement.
{"material": "amorphous ZrTiO₄", "nominal_atomic_percent": {"O": 66.67, "Ti": 16.67, "Zr": 16.67}, "how_its_cells_were_made": "The learned potential PET-MAD-S 1.6 cooled 6 melts of about 102 atoms (starting temperature 3600 to 3900 K) at 79 to 85 K/ps, with its pressure corrected to DFT's, to 45% of their starting temperature, and then to 300 K in a few ps. VASP, in r²SCAN+rVV10 without spin, then relaxed each glass's atoms and volume at 0 K. Springs kept the hot anions from pairing. So fast a quench leaves more disorder than a real glass has, and the composition may really crystallise or unmix.", "cells": 6, "density": {"method": "The volume that VASP's r²SCAN+rVV10 gave after the learned potential's quench.", "known_error": "It was 4% from the measured density (root mean square) in 45 oxide glasses and dense films.", "g_per_cm3": 4.77}, "thermal_conductivity": {"method": "Calculated by the harmonic theory of Allen and Feldman, in r²SCAN+rVV10 without spin, by our plane-wave PAW DFT code. That relaxed each cell's atoms again at its volume, to 0.003 eV/Å, and found its force constants by perturbation theory, at 500 eV and Γ. They were interpolated to 4×4×4 wavevectors, with the long-ranged forces of the Born charges. A mode's diffusivity sums its couplings to the others by the heat flux, and we gave that sum's delta function a Gaussian's standard deviation of 1.2 meV, which is four spacings of the lower half of the modes. The modes have Bose–Einstein statistics, and the structure is frozen at every temperature. Anharmonicity, the long free paths of sound waves, any electrons' heat and a film's interfaces are left out.", "known_error": "It usually reads low, and it failed its check on films. For about 55 bulk oxide glasses at room temperature, it gave a median 0.8 of the measured value, and 0.65 to 1.1 for eight in ten. About a quarter of those were measured as diffusivities, which we multiplied by our own heat capacities. For 19 oxide and nitride films the median was 0.8 too, but that range was 0.5 to 1.6, and it predicted the changes between one laboratory's films no better than assuming none. In–Zn and In–Ga–Zn oxides read 0.45 to 0.75, and no oxide of Hf or Zr could be checked. Other temperatures are nearly unchecked, and the cold values can be much lower still, as Si₃N₄'s was at 100 K.", "numerical_tests": "In tests on three to fourteen oxide cells each, other k-points, a higher cutoff or HSE06 moved the value at 300 K by under 2%. Twice the atoms moved Al₂O₃'s by 2%, and SiO₂'s by −1 ± 8%. VASP's force constants, with our own sum, agreed within 3% in two cells.", "cautions": ["Some of these results are doubtful; see the notes after them."], "at_300_k_w_per_m_k": 1.1, "its_standard_error_over_the_cells": 0.01, "by_cell_at_300_k_w_per_m_k": {"1": 1.07, "2": 1.15, "3": 1.1, "4": 1.08, "5": 1.09, "6": 1.14}, "thermal_diffusivity_at_300_k_mm2_per_s": 0.424, "by_temperature_w_per_m_k": {"100 K": 0.505, "150 K": 0.734, "200 K": 0.901, "250 K": 1.02, "300 K": 1.1, "400 K": 1.21, "500 K": 1.27, "600 K": 1.3}, "notes_on_the_results": {"cautions": ["In cell 6, some interpolated modes away from Γ are imaginary, and are left out.", "In cell 6, halving or doubling the Gaussian changes the value at 100 K by 14%."]}}, "minimum_thermal_conductivity": {"method": "Cahill and Pohl's formula, for comparison, with the speeds of sound from Voigt's averages of VASP's r²SCAN+rVV10 elastic constants. For those a learned potential proposed how the ions follow a strain.", "known_error": "For about 75 oxides and nitrides, the value at 300 K was a median 1.0 times the measured one, and 0.7 to 1.6 for eight in ten. Such cells' Young's moduli average about a fifth under the measured ones, so the speeds are probably a tenth low.", "longitudinal_and_transverse_speeds_km_per_s": [6.37, 3.26], "at_300_k_w_per_m_k": 1.2, "at_high_temperature_w_per_m_k": 1.4}, "thermodynamics": {"method": "Our harmonic sums over the same r²SCAN+rVV10 modes of our DFT code, at constant volume.", "known_error": "They weren't checked against measurements. They leave out anharmonicity, expansion, the glass transition and the configurational entropy.", "heat_capacity_j_per_g_k": {"100 K": 0.198, "150 K": 0.321, "200 K": 0.419, "250 K": 0.492, "300 K": 0.546, "400 K": 0.614, "500 K": 0.652, "600 K": 0.676}, "vibrational_entropy_at_300_k_j_per_k_and_mole_of_atoms": 17.8, "zero_point_energy_mev_per_atom": 71.9}, "vibrations": {"method": "Our sums over the same harmonic r²SCAN+rVV10 modes and Allen–Feldman diffusivities of our DFT code, with the cells pooled. A participation ratio is 1 where all atoms share a mode's energy equally.", "known_error": "They weren't checked against measurements. In four cells of various glasses, VASP's wavenumbers agreed within about 5 cm⁻¹ (root mean square). So small a cell describes the lowest band poorly, and overstates a localised mode's participation ratio.", "columns": ["per cent of the modes", "their mean diffusivity in mm²/s", "per cent of the conductivity at 300 K", "their mean participation ratio at Γ", "per cent of the infrared intensity at Γ, by the Born charges of every cell"], "by_wavenumber_per_cm": {"0 to 50": [0.9, 1.542, 4.6, 0.22, 0.1], "50 to 100": [4.4, 0.724, 10.1, 0.3, 0.8], "100 to 150": [7.7, 0.544, 12.9, 0.33, 1.7], "150 to 200": [8.6, 0.479, 12.4, 0.39, 3.4], "200 to 250": [8.7, 0.439, 11.0, 0.45, 5.9], "250 to 300": [8.9, 0.409, 10.0, 0.46, 10.5], "300 to 350": [8.6, 0.376, 8.5, 0.46, 12.0], "350 to 400": [8.1, 0.351, 7.0, 0.45, 11.7], "400 to 450": [7.8, 0.342, 6.1, 0.43, 13.6], "450 to 500": [7.5, 0.313, 4.9, 0.4, 11.0], "500 to 550": [6.7, 0.287, 3.7, 0.37, 9.5], "550 to 600": [5.4, 0.29, 2.8, 0.33, 7.0], "600 to 650": [4.3, 0.27, 1.9, 0.32, 4.0], "650 to 700": [2.8, 0.253, 1.0, 0.29, 2.2], "700 to 750": [3.1, 0.322, 1.3, 0.31, 2.3], "750 to 800": [3.1, 0.3, 1.0, 0.24, 2.1], "800 to 850": [2.1, 0.269, 0.6, 0.15, 1.3], "850 to 900": [1.0, 0.148, 0.1, 0.07, 0.8], "900 to 950": [0.1, 0.296, 0.0, 0.07, 0.3], "950 to 1000": [0.1, 0.034, 0.0, 0.05, 0.0]}}, "dielectric_response": {"method": "Perturbation theory in r²SCAN+rVV10 by our DFT code, on a shifted 2×2×2 mesh, with the ions' part from the harmonic modes at Γ. One soft mode can dominate that part in a cell, so these are medians over every cell.", "known_error": "These weren't themselves checked against measurements. In 356 oxide cells both constants were a median 2% above those of a method in VASP, whose static constant erred by about 25% against measured oxides. That one was 1.6 to 1.8 times too high for five of nine films with much La or Zr, and only 0.4 to 0.6 of the four highest measured constants, those of Nb₂O₅, SrTa₂O₆, LaLuO₃ and a bismuth borate.", "electronic_dielectric_constant": 5.14, "static_dielectric_constant": 26.2, "mean_born_charges_e": {"O": -2.61, "Ti": 5.02, "Zr": 5.43}}, "run_times": ["r²SCAN+rVV10 relaxation, perturbation theory with a field and Allen–Feldman sums in our DFT code, 6 runs (102 atoms): 508 to 606 s each on 16 vCPUs (AMD EPYC)."]}